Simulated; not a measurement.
{"material": "amorphous SiO₂/largely crystalline HfO₂ with an oxide layer of Ga, at 3.6×10¹⁴ cations/cm²", "family": "thinner and thicker dipole layers between amorphous silica and largely crystalline hafnia", "design": {"dopant": "Ga", "codopant": null, "share": 50, "cations": 4}, "added_cations_1e14_per_cm2": {"Ga": 3.63}, "method": "Learned potentials made this structure. NEP89 quenched the two films, and PET-MAD relaxed them, and then, with every mass set to 25 u, melted the middle of the stack at 5000 K, held it at 3200 K for 4.5 ps, cooled it to 1400 K in 9 ps and then to 100 K, and relaxed it. r²SCAN at 500 eV (PAW, Γ point, dipole correction) then relaxed it for up to 12 steps, towards 0.12 eV/Å. Atoms tagged 0 stayed where the potentials put them, and those tagged 2 moved as one body. The undoped stacks' and crystalline oxides' values were calculated beforehand in the DFT code, with the same PAW files. A threshold shift is the vacuum step of a blank, which is the same stack with a layer of HfO₂, less this stack's. The blank's layer has as many cations as this one. What HSE06 adds to the blank is taken from a blank with eight. No cell was tested for whether bonds still join the silica to the hafnia.", "check_against_measurements": "At this dose the method failed its check. With La, Al and Y, mean shifts from the blank were 0.165 V off, where predicting no shift gives 0.166, though the three came out in the measured order. From the stack with no layer, which wasn't the check's zero, they were 0.05 V off. The measured values were interpolated or scaled from other doses, and the other elements and quantities are unchecked at this one. No measured shift was compared for Ga.", "limits": "There is no silicon channel, gate metal or fixed charge, and the layer was put at the interface by hand. The potentials have no explicit long-range electrostatics. PET-MAD's energies favour large dipoles more than r²SCAN's do, so it probably exaggerates differences between layers. The slab's free faces can set its gap. The melt's height is fixed by an assumed volume for each oxide, which the added thickness mostly repeats.", "note": "This is one small glass. Its step scatters from glass to glass by 0.6 to 1.2 V, depending on the layer, so only the mean of many is a prediction. A state's shares are as the DFT code divides it among the atoms, and another division would give other shares.", "zero_of_the_shifts": "The blank only adds HfO₂ to HfO₂, which should shift nothing, yet its vacuum step lies 0.21 ± 0.05 V from that of the stack with no layer, for an unknown cause. So the zero of these shifts is unsure by about that much, and those from the blank were mostly more negative than the measured ones.", "threshold_shift_of_all_cells_V": {"mean": 0.1, "standard_error": 0.074, "cells": 126, "mean_from_the_stack_with_no_layer": 0.311}, "r2SCAN": {"vacuum_step_hafnia_less_silica_eV": -1.844, "slab_gap_eV": 3.743, "highest_filled_state_shares": {"O": 0.93, "Si": 0.0, "Hf": 0.04, "Ga": 0.03}, "lowest_empty_state_shares": {"O": 0.5, "Si": 0.01, "Hf": 0.26, "Ga": 0.23}, "threshold_shift_V": 0.456, "largest_force_left_eV_per_angstrom": 0.08, "dopants": {"Ga": {"effective_coordination_number": 4.1, "oxygen_bond_angstrom": 1.891, "share_of_its_oxygens_on_Si": 0.14, "share_of_its_oxygens_on_Hf": 0.86}}, "Si_O_Si_bridges": 45, "oxygens_on_one_Si": 6, "O_O_bonds": 0}, "structure_from_the_learned_potentials": {"cell_angstrom": [10.5, 10.5, 28.0], "elements": "O O Si O Si O O O O O Si Si O O O O O O O Si O O Si O O O O O Si O O O O Si O Si O Si O O Si O O O Si O O O Si O Si Si Si Si Si O O O O O O O O O Si Si Si Si O Si O Si O O O Hf O O O O O O O Hf Hf O O O O O Hf Hf O O O O O O Hf Hf O O Hf O Hf O O Hf Hf O Hf Hf O O Hf O Hf O O Hf O O O O O O Hf O Hf O O Hf O O O Hf O Hf Hf O O Hf Hf O O O O O Ga Ga Ga Ga O O", "tags": "1110110010000111110001001100101010111010100110110100000000110000011111112122121211122221112122111121111112211221122212222121222211221112112221121111111111", "positions_angstrom": [[4.12, 3.093, 10.292], [10.194, 4.701, 9.738], [2.283, 0.528, 9.706], [2.556, 7.418, 8.951], [0.846, 4.292, 12.922], [8.501, 1.231, 13.77], [2.048, 0.667, 8.124], [3.734, 3.728, 6.191], [1.549, 9.614, 10.076], [0.396, 8.59, 7.907], [4.088, 7.032, 8.601], [5.14, 9.681, 7.072], [4.251, 5.845, 7.514], [1.751, 1.935, 10.36], [4.277, 1.751, 12.314], [7.873, 3.771, 12.696], [0.17, 7.313, 10.168], [0.202, 5.595, 12.167], [7.866, 5.01, 7.802], [4.957, 4.532, 6.875], [5.914, 10.472, 8.274], [8.245, 0.031, 9.473], [1.022, 4.642, 8.765], [4.654, 8.32, 7.811], [6.322, 1.519, 10.564], [6.416, 9.109, 10.54], [7.579, 8.41, 8.102], [7.849, 2.363, 8.541], [8.84, 2.43, 12.751], [9.134, 9.117, 6.03], [10.293, 3.104, 13.166], [1.551, 3.405, 7.853], [7.131, 4.122, 10.179], [1.189, 8.236, 9.255], [2.908, 10.251, 13.465], [9.972, 5.971, 10.759], [5.57, 10.241, 13.023], [7.139, 3.821, 8.621], [3.406, 6.198, 12.244], [9.204, 5.132, 5.659], [2.573, 3.333, 10.7], [6.347, 9.361, 5.997], [3.873, 10.435, 6.399], [2.206, 4.692, 9.857], [6.371, 9.086, 12.191], [7.524, 7.031, 5.916], [5.925, 5.366, 12.045], [2.154, 3.673, 12.223], [2.306, 0.413, 6.541], [3.871, 0.46, 10.079], [7.704, 5.474, 6.253], [7.001, 9.549, 9.097], [0.225, 5.644, 6.046], [2.143, 3.384, 6.311], [7.676, 8.526, 6.477], [5.615, 3.677, 8.092], [6.231, 4.824, 5.847], [2.024, 1.841, 5.807], [4.817, 6.684, 10.005], [8.858, 1.936, 11.173], [0.423, 7.21, 5.59], [0.58, 5.734, 7.64], [1.295, 9.807, 5.875], [1.266, 4.502, 5.482], [0.193, 8.676, 6.315], [4.86, 6.52, 11.642], [7.358, 4.839, 11.588], [7.859, 1.519, 9.966], [8.415, 6.055, 11.219], [4.29, 0.632, 13.465], [0.36, 0.467, 15.413], [4.744, 1.666, 10.776], [9.271, 6.844, 20.684], [1.936, 7.722, 17.553], [7.522, 9.597, 22.457], [5.774, 8.308, 22.077], [5.825, 0.295, 16.89], [2.276, 4.324, 20.494], [4.286, 8.302, 18.035], [4.026, 1.914, 22.516], [9.816, 6.056, 16.015], [0.508, 2.756, 18.611], [9.68, 7.739, 17.828], [9.278, 3.066, 22.082], [0.523, 0.48, 20.983], [5.78, 4.316, 20.497], [0.527, 1.914, 22.51], [7.533, 0.336, 18.894], [3.989, 0.295, 18.83], [2.191, 2.338, 16.822], [9.272, 8.309, 22.076], [9.143, 9.538, 18.318], [4.019, 9.599, 22.451], [7.523, 7.157, 22.504], [5.948, 2.888, 16.695], [7.784, 8.174, 15.489], [4.046, 5.446, 18.84], [7.312, 8.312, 18.283], [7.523, 5.725, 20.977], [7.457, 1.616, 17.173], [7.87, 5.434, 18.646], [2.124, 5.267, 16.995], [5.758, 9.548, 18.416], [0.366, 5.348, 18.861], [2.427, 9.484, 18.31], [4.021, 7.159, 22.503], [4.024, 4.354, 22.449], [2.255, 3.832, 18.358], [1.718, 9.627, 14.855], [0.519, 9.6, 22.448], [4.022, 5.728, 20.977], [7.838, 6.904, 16.95], [5.956, 5.951, 17.124], [7.528, 1.912, 22.518], [4.024, 0.48, 20.989], [0.525, 4.355, 22.445], [3.793, 6.525, 17.107], [5.777, 9.567, 20.499], [2.274, 6.847, 20.679], [5.778, 3.063, 22.084], [2.276, 1.595, 20.695], [4.117, 3.016, 18.332], [5.773, 6.841, 20.687], [8.613, 10.46, 16.595], [2.271, 9.57, 20.493], [9.276, 4.32, 20.494], [2.276, 3.066, 22.08], [5.777, 1.592, 20.702], [4.139, 1.557, 16.796], [9.249, 2.627, 16.798], [9.274, 1.595, 20.698], [7.525, 0.478, 20.99], [7.498, 2.935, 18.728], [10.338, 8.606, 14.264], [4.232, 6.058, 15.278], [2.272, 8.311, 22.073], [1.362, 5.146, 14.229], [5.856, 4.257, 18.274], [0.523, 5.73, 20.972], [7.528, 4.353, 22.452], [9.268, 9.57, 20.497], [9.301, 3.889, 18.49], [8.695, 9.747, 14.532], [0.524, 7.159, 22.499], [4.37, 1.414, 14.857], [0.537, 10.408, 18.552], [2.006, 7.574, 14.749], [7.832, 9.107, 12.849], [0.288, 6.784, 14.602], [0.434, 1.693, 16.809], [3.033, 6.165, 13.994], [0.571, 6.49, 17.43], [5.426, 7.805, 12.427], [2.802, 10.211, 16.482]]}, "structure_after_r2SCAN": {"cell_angstrom": [10.5, 10.5, 28.0], "elements": "O O Si O Si O O O O O Si Si O O O O O O O Si O O Si O O O O O Si O O O O Si O Si O Si O O Si O O O Si O O O Si O Si Si Si Si Si O O O O O O O O O Si Si Si Si O Si O Si O O O Hf O O O O O O O Hf Hf O O O O O Hf Hf O O O O O O Hf Hf O O Hf O Hf O O Hf Hf O Hf Hf O O Hf O Hf O O Hf O O O O O O Hf O Hf O O Hf O O O Hf O Hf Hf O O Hf Hf O O O O O Ga Ga Ga Ga O O", "tags": "1110110010000111110001001100101010111010100110110100000000110000011111112122121211122221112122111121111112211221122212222121222211221112112221121111111111", "positions_angstrom": [[4.146, 3.056, 10.184], [10.246, 4.697, 9.81], [2.293, 0.511, 9.698], [2.556, 7.418, 8.951], [0.974, 4.259, 12.892], [8.656, 1.195, 13.753], [2.048, 0.667, 8.124], [3.734, 3.728, 6.191], [1.547, 9.61, 10.085], [0.396, 8.59, 7.907], [4.088, 7.032, 8.601], [5.14, 9.681, 7.072], [4.251, 5.845, 7.514], [1.772, 1.926, 10.34], [4.398, 1.77, 12.245], [7.909, 3.72, 12.7], [0.189, 7.312, 10.194], [0.287, 5.649, 12.258], [7.866, 5.01, 7.802], [4.957, 4.532, 6.875], [5.914, 10.472, 8.274], [8.264, 0.013, 9.461], [1.022, 4.642, 8.765], [4.654, 8.32, 7.811], [6.357, 1.496, 10.514], [6.433, 9.06, 10.507], [7.579, 8.41, 8.102], [7.849, 2.363, 8.541], [8.92, 2.41, 12.718], [9.134, 9.117, 6.03], [10.376, 3.107, 13.073], [1.551, 3.405, 7.853], [7.168, 4.127, 10.179], [1.189, 8.236, 9.255], [3.196, 10.192, 13.344], [10.022, 5.977, 10.821], [5.82, 10.27, 12.945], [7.139, 3.821, 8.621], [3.453, 6.225, 12.207], [9.204, 5.132, 5.659], [2.617, 3.319, 10.615], [6.347, 9.361, 5.997], [3.873, 10.435, 6.399], [2.246, 4.701, 9.813], [6.49, 9.035, 12.14], [7.524, 7.031, 5.916], [5.959, 5.351, 12.041], [2.254, 3.665, 12.145], [2.306, 0.413, 6.541], [3.883, 0.429, 10.059], [7.704, 5.474, 6.253], [7.001, 9.549, 9.097], [0.225, 5.644, 6.046], [2.143, 3.384, 6.311], [7.676, 8.526, 6.477], [5.615, 3.677, 8.092], [6.231, 4.824, 5.847], [2.024, 1.841, 5.807], [4.854, 6.688, 9.988], [8.901, 1.92, 11.143], [0.423, 7.21, 5.59], [0.58, 5.734, 7.64], [1.295, 9.807, 5.875], [1.266, 4.502, 5.482], [0.193, 8.676, 6.315], [4.916, 6.523, 11.621], [7.393, 4.808, 11.606], [7.892, 1.505, 9.943], [8.473, 6.018, 11.292], [4.526, 0.637, 13.367], [0.809, 0.448, 15.29], [4.78, 1.648, 10.693], [9.778, 6.737, 20.484], [2.446, 7.579, 17.517], [8.029, 9.489, 22.257], [6.281, 8.2, 21.878], [6.312, 0.2, 16.668], [2.783, 4.217, 20.294], [4.811, 8.231, 17.794], [4.532, 1.807, 22.316], [10.129, 5.951, 15.859], [0.979, 2.689, 18.456], [10.204, 7.694, 17.554], [9.785, 2.958, 21.882], [1.03, 0.373, 20.783], [6.286, 4.208, 20.297], [1.034, 1.807, 22.311], [8.028, 0.265, 18.687], [4.504, 0.196, 18.63], [2.682, 2.255, 16.704], [9.779, 8.201, 21.876], [9.643, 9.455, 18.118], [4.526, 9.491, 22.252], [8.03, 7.049, 22.304], [6.405, 2.793, 16.511], [8.079, 8.074, 15.332], [4.532, 5.35, 18.653], [7.837, 8.22, 18.13], [8.03, 5.618, 20.778], [7.946, 1.542, 16.935], [8.327, 5.358, 18.491], [2.606, 5.173, 16.794], [6.283, 9.462, 18.205], [0.847, 5.277, 18.646], [2.931, 9.373, 18.128], [4.528, 7.051, 22.304], [4.53, 4.246, 22.25], [2.742, 3.761, 18.183], [2.038, 9.545, 14.724], [1.026, 9.492, 22.248], [4.529, 5.62, 20.778], [8.288, 6.797, 16.777], [6.418, 5.828, 16.919], [8.034, 1.805, 22.319], [4.531, 0.373, 20.79], [1.032, 4.248, 22.245], [4.288, 6.451, 16.937], [6.284, 9.459, 20.299], [2.781, 6.739, 20.48], [6.285, 2.955, 21.884], [2.783, 1.487, 20.496], [4.605, 2.926, 18.198], [6.28, 6.733, 20.487], [9.054, 10.342, 16.398], [2.778, 9.463, 20.294], [9.783, 4.212, 20.294], [2.783, 2.959, 21.88], [6.284, 1.484, 20.502], [4.619, 1.467, 16.678], [9.744, 2.551, 16.61], [9.781, 1.488, 20.498], [8.032, 0.37, 20.791], [7.993, 2.854, 18.5], [10.589, 8.565, 14.055], [4.601, 6.058, 15.067], [2.779, 8.203, 21.873], [1.571, 5.033, 14.197], [6.337, 4.149, 18.085], [1.03, 5.622, 20.772], [8.035, 4.245, 22.252], [9.774, 9.462, 20.297], [9.785, 3.829, 18.285], [8.917, 9.623, 14.351], [1.031, 7.052, 22.3], [4.678, 1.413, 14.743], [1.039, 10.317, 18.38], [2.187, 7.461, 14.745], [7.99, 9.001, 12.707], [0.478, 6.728, 14.368], [0.929, 1.64, 16.673], [3.218, 6.046, 13.978], [1.058, 6.4, 17.182], [5.51, 7.792, 12.425], [3.222, 10.079, 16.297]]}, "run_times": ["melt and quench of 2 cells with the learned potential PET-MAD, 64 runs (154 atoms): 1,950 to 4,652 s each on 4 vCPUs (AMD EPYC, Intel Xeon).", "r²SCAN relaxation, 128 runs (154 atoms): 86 to 663 s each on 16 vCPUs (AMD EPYC, Intel Xeon).", "HSE06 single point, 4 runs (154 atoms): 330 to 685 s each on 16 vCPUs (AMD EPYC, Intel Xeon)."]}